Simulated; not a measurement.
{"formula": "BaMg2F8", "space_group": "C2/m", "property": "Bader charges", "method": {"name": "r²SCAN, with Bader's analysis of the density", "program": "our DFT code", "known_error": "In our tests on over 100 crystals, our DFT code's and VASP's mean charges of an element differed by 0.01 e in the median, and by about 0.3 e at most, in perchlorates, where our DFT code's match a calculation with all the electrons."}, "notes": ["Sites are numbered by element in the order of the structure's list, and are given only where an element's atoms differ by 0.05 e or more.", "A Bader charge is not an oxidation state: in a salt it's usually smaller, and in an alloy it also counts how the atoms share the space.", "Our own script averages the atoms' charges, and gives any maximum of the density on a bond between two like atoms of a non-metal or metalloid to those atoms.", "The remaining notes are on the crystal's structure and ground state.", "The gap of a halide in r²SCAN is typically 25 to 35% too narrow, by our tests."], "values": {"mean_charges_e": {"Ba": 1.75, "Mg": 1.8, "F": -0.67}, "charges_of_unlike_sites_e": {"F1": -0.89, "F2": -0.05, "F3": -0.87}, "mean_basin_volumes_Å3": {"Ba": 22.0, "Mg": 4.6, "F": 12.9}}, "structure": {"cell": {"a": 6.175, "b": 11.079, "c": 3.921, "beta": 91.35}, "sites": [["Ba", "2a", 0, 0, 0], ["Mg", "4h", 0, 0.2711, 0.5], ["F", "4g", 0, 0.2539, 0], ["F", "4i", 0.4434, 0, 0.1557], ["F", "8j", 0.2215, 0.1318, 0.5126]], "relaxed_in": "r²SCAN", "starting_structure": "a calculated one from the Alexandria database"}, "ground_state": {"method": "r²SCAN", "program": "our DFT code", "energy_above_hull_meV_per_atom": 68, "magnetic_order": "none"}, "run_times": {"this_property": ["Our DFT code, r²SCAN single point with Bader charges (11 atoms, 288 k-points): 20 s on 4 vCPUs (AMD EPYC)."]}}